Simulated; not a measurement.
{"title": "Ca dissolved in Zr", "series": ["Ca in elemental metals, on the host's site", "Guests in Zr, on the host's site"], "method": "Plane-wave PAW DFT in our DFT code, in a neutral periodic cell of the ideal crystal, of fixed size, at 0 K, with no zero-point energy or spin–orbit coupling. The learned potential PET-MAD-S 1.6 proposed starting structures, and gives none of the values. r²SCAN relaxed them with quicker settings: a 2×2×2 k-mesh, a smearing of 0.2 eV, coarser grids, larger cores for a host's late metals, and plane waves that fade out around 390 eV. r²SCAN's energies are single points at those structures, on a 5×5×4 mesh (interpolated from a coarser one) with that cutoff at 390 eV and a search for lower electronic and magnetic states, and are extrapolated from a smearing of 0.1 eV to none. PBEsol, RPBE and optB86b-vdW gave single points on the coarse mesh, with spin only where r²SCAN has moments and with those structures stretched to each one's own lattice, and take r²SCAN's correction for the mesh.", "definitions": "A solution energy is that of putting one guest atom in the crystal, and is positive where that costs energy. The guest comes from face-centred cubic Ca. A removed host atom joins the host. A relaxation volume is by how much the defect would swell the crystal at a fixed shape (which the bulk modulus also assumes), from the cell's pressure. The strain energy is roughly what that swelling would take off the solution energy, and hasn't been taken off. A route's highest saddle includes the making of any vacancy, and so is its activation energy in equilibrium, along its easiest direction. Routes and sites that aren't listed aren't compared, and may be lower.", "known_errors": "These solution energies haven't been checked against measurements. In metals, solutes' activation energies by vacancies were on average 6% off the measured ones, and their differences 74%. That misses our mark for the differences. In tests, a final mesh 1.6 times as dense moved 9 solution energies by 0.03 eV on average (0.9% of their size, and 0.06 eV at most). Cells of twice the size moved 15 solution energies by 0.05 eV on average (1.4% of their size, and 0.19 eV at most). VASP in our DFT code's place moved 9 solution energies by 0.01 eV on average (0.3% of their size, and 0.03 eV at most).", "host": {"name": "Zr", "structure": "hexagonal close-packed", "space_group": "P6_3/mmc (194)", "r²SCAN lattice constants, Å": [3.245, 3.245, 5.155], "r²SCAN bulk modulus, GPa": 95, "supercell": "96 sites, at least 12.98 Å from their images"}, "sites": {"on the Zr site": {"solution energy, eV": {"r²SCAN": 1.07, "PBEsol": 1.0, "RPBE": 1.06, "optB86b-vdW": 0.94}, "agreement": "r²SCAN, PBEsol, RPBE and optB86b-vdW put it from 0.94 to 1.07 eV, a spread of 12% of r²SCAN's value.", "in r²SCAN": {"guest's nearest atoms' distances, Å": {"Zr": [3.25, 3.25, 3.25, 3.25, 3.25, 3.26, 3.3, 3.3, 3.3, 3.3, 3.3, 3.3]}, "guest's moment, μB": 0.0, "relaxation volume, Å³": 6.7, "those distances in the perfect crystal, Å": {"Zr": [3.19, 3.19, 3.19, 3.19, 3.19, 3.19, 3.24, 3.24, 3.24, 3.24, 3.24, 3.24]}, "guest's distance from the site, Å": 0.0, "largest move of a host atom, Å": 0.08, "strain energy of the fixed cell, eV": 0.01, "atoms around the guest (x y z from it, Å)": "Zr -1.68 -0.97 -2.61; Zr 0.00 1.94 -2.61; Zr 0.00 1.94 2.61; Zr 1.68 -0.98 -2.61; Zr -1.68 -0.97 2.61; Zr 1.69 -0.97 2.61; Zr 1.65 2.85 0.00; Zr 1.65 -2.86 0.00; Zr -3.30 0.00 0.00; Zr -1.65 2.85 0.00; Zr -1.65 -2.86 0.00; Zr 3.30 0.00 0.00"}}}, "compared": {"each route's highest saddle over the guest on its lowest site, eV": {"by vacancies": {"r²SCAN": 2.85, "PBEsol": 2.62, "RPBE": 2.57, "optB86b-vdW": 2.63}}}, "run_times": ["r²SCAN relaxation of the perfect supercell, in our DFT code (96 atoms): 91 s on 16 vCPUs (AMD EPYC).", "r²SCAN single points at the full cutoff, on the fine mesh with a search for lower electronic states, and on the coarse mesh, in our DFT code (96 atoms): 557 s on 16 vCPUs (AMD EPYC).", "single points in PBEsol, RPBE, optB86b-vdW, in our DFT code (96 atoms): 147 s on 8 vCPUs (AMD EPYC).", "relaxations of a reference crystal or molecule in each functional, in our DFT code, 4 runs (2 to 4 atoms): 6 to 15 s each on 8 vCPUs (AMD EPYC, Intel Xeon 6975P-C).", "a search for single sites' forms with the learned potential PET-MAD-S 1.6, which only proposes structures (96 atoms): 49 s on 4 vCPUs (AMD EPYC).", "r²SCAN relaxations of one site, in our DFT code (96 atoms): 130 s on 8 vCPUs (AMD EPYC 9755).", "r²SCAN single points at the full cutoff, on the fine mesh with a search for lower electronic states, and on the coarse mesh, in our DFT code (96 atoms): 40 s on one H100.", "single points in PBEsol, RPBE, optB86b-vdW, in our DFT code (96 atoms): 11 s on one H100."]}